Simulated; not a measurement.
{"formula": "YSnF7", "space_group": "P2_1/c", "property": "effective masses", "method": {"name": "r²SCAN without spin–orbit coupling or phonons, as the bare bands' conductivity masses, averaged over each edge's carriers at 300 K", "program": "The DFT code and BoltzTraP2 26.3.1", "known_error": "We have no test on bands as narrow as its holes', whose masses depend strongly on the functional, and whose real carriers often hop as small polarons, while in our tests the electrons' masses of 12 semiconductors were 8% off HSE06's."}, "notes": ["A carrier's mass is the harmonic mean over directions.", "The distance to the next band is the least at one k-point, among the states within 0.1 eV of the edge.", "A density-of-states mass gives the effective density of states at 300 K, and can lie under the conductivity mass where a band isn't parabolic.", "Values are capped at 50 mₑ. A heavier mass is only rough, and the interpolation's noise can make it far too light.", "The remaining notes are on the crystal's structure and ground state.", "The gap of a halide in r²SCAN is typically 25 to 35% too narrow, by our tests."], "structure": {"cell": {"a": 8.868, "b": 5.563, "c": 11.966, "beta": 117.62}, "sites": [["Y", "4e", 0.1866, 0.2416, 0.2654], ["Sn", "4e", 0.2719, 0.7433, 0.0431], ["F", "4e", 0.0226, 0.7415, 0.9462], ["F", "4e", 0.0327, 0.5864, 0.7332], ["F", "4e", 0.2558, 0.5448, 0.1741], ["F", "4e", 0.2723, 0.0252, 0.1426], ["F", "4e", 0.2782, 0.055, 0.4553], ["F", "4e", 0.2908, 0.5492, 0.4171], ["F", "4e", 0.479, 0.2268, 0.3605]], "relaxed_in": "r²SCAN", "starting_structure": "a calculated one from the Materials Project"}, "values": {"electron_mass_mₑ": 0.85, "electron_masses_by_direction_mₑ": {"at 4° from the normal to the ab plane": 0.76, "along b": 0.87, "at 4° from a": 0.94}, "electron_density_of_states_mass_mₑ": 0.83, "effective_density_of_conduction_states_at_300_K_per_cm3": 1.9e+19, "conduction_bottom_at": "Γ", "distance_to_the_next_conduction_band_eV": 0.59, "hole_mass_mₑ": 37, "hole_masses_by_direction_mₑ": {"along b": 15, "at 4° from c": "over 50", "at 4° from the normal to the bc plane": "over 50"}, "hole_density_of_states_mass_mₑ": 20, "effective_density_of_valence_states_at_300_K_per_cm3": 2.3e+21, "valence_top_at": "Γ", "distance_to_the_next_valence_band_eV": 0.0}, "ground_state": {"method": "r²SCAN", "program": "dft", "energy_above_hull_meV_per_atom": 0, "magnetic_order": "none"}, "notes_on_the_results": {"notes": ["Holes, whose edge lies at Γ: 14.6 mₑ along b, 94 at 4° from c and 760 at 4° from the normal to the bc plane, with a harmonic mean of 37.3. Their density-of-states mass, with all bands and valleys, is 20.2 mₑ. At the edge's own wavevector, the next band lies 0.02 eV lower. Among the states within 0.1 eV of the edge, that vertical distance falls to zero."]}, "run_times": {"this_property": ["r²SCAN single point with band energies, 5 runs (36 atoms, 24 k-points): from 11 s (bands at 33 k-points) to 58 s (bands at 320 k-points) on 16 vCPUs (AMD EPYC), summing to 2.9 min.", "r²SCAN single point with band energies (36 atoms, 24 k-points, bands at 1 k-point): 18 s on 4 vCPUs (AMD EPYC).", "BoltzTraP2, band interpolation and Boltzmann transport (36 atoms, 14 bands, 328 irreducible k-points): 7 s on 4 vCPUs (AMD EPYC).", "Together these used 47 vCPU-minutes."]}}